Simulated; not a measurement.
{"formula": "SrAl4O7", "space_group": "C2/c", "property": "point defect", "of": {"defect": "C on O's site", "site": ["O", "8f", 0.1903, 0.445, 0.0971]}, "method": {"name": "r²SCAN supercell at one k-point, searched from several starting structures in PBEsol, relaxed in VASP, given its energies by single points in our DFT code, corrected for its size, and set against HSE06's band edges", "program": "VASP 6.6.1 for the supercells' structures, with our DFT code for their energies, our DFT code for the band edges and the permittivity, and pydefect 0.10.1 for the correction", "known_error": "Twenty-four acceptors' levels were 0.26 eV from measured ones on average, and mostly too deep; formation energies were 0.5 eV off for Schottky and Frenkel pairs, nearly all in halides, and a like calculation of neutral oxygen vacancies was 0.8 eV off. All those tests but the oxygen vacancies' had VASP's energies for the supercells, and not our DFT code's. The cells weren't relaxed again in our DFT code, which would usually change the energies only slightly."}, "notes": ["The remaining notes are on the crystal's structure and ground state.", "The gap in r²SCAN is typically 20 to 30% too narrow, by our tests."], "caution": "Some of these results are doubtful; see the notes after them.", "structure": {"cell": {"a": 13.059, "b": 9.03, "c": 5.549, "beta": 106.18}, "sites": [["Sr", "4e", 0, 0.1894, 0.25], ["Al", "8f", 0.1215, 0.4402, 0.7654], ["Al", "8f", 0.1685, 0.0867, 0.7942], ["O", "4e", 0, 0.475, 0.25], ["O", "8f", 0.119, 0.0377, 0.045], ["O", "8f", 0.1249, 0.259, 0.6704], ["O", "8f", 0.1903, 0.445, 0.0971]], "relaxed_in": "r²SCAN", "starting_structure": "a measured one from the Crystallography Open Database"}, "values": {"host_band_gap_eV": 5.55, "stable_charges": null, "transition_levels": [{"charges": "+4/+3", "above_valence_band_eV": 1.27, "below_conduction_band_eV": 4.27}, {"charges": "+3/+2", "above_valence_band_eV": 1.31, "below_conduction_band_eV": 4.24}, {"charges": "+2/+1", "above_valence_band_eV": 2.4, "below_conduction_band_eV": 3.14}, {"charges": "+1/0", "above_valence_band_eV": null, "below_conduction_band_eV": null}, {"charges": "0/-1", "above_valence_band_eV": null, "below_conduction_band_eV": null}, {"charges": "-1/-2", "above_valence_band_eV": 4.43, "below_conduction_band_eV": 1.12}], "formation_energy_with_fermi_level_at_valence_band_top_eV": {"+4": null, "+3": -1.69, "+2": -0.38, "+1": 2.02, "0": null, "-1": 6.87, "-2": 11.29}, "formation_energy_with_fermi_level_in_mid_gap_eV": null, "growth_for_these_energies": {"favours_the_defect": "most", "chemical_potentials_from_elements_at_0_K_eV": {"C": 0.0, "O": -5.27}, "in_equilibrium_with": ["the phases into which the crystal would decompose, in its place", "elemental C", "solid SrAl₁₂O₁₉ from the Materials Project", "solid Sr₄Al₁₄O₂₅ from the Materials Project", "solid Al₄C₃ from the Materials Project"]}, "unpaired_electrons": {"+4": 0, "+3": 1, "+2": 0, "+1": 1, "0": 0, "-1": 1, "-2": 0}}, "ground_state": {"method": "r²SCAN", "program": "our DFT code", "energy_above_hull_meV_per_atom": 13, "magnetic_order": "none"}, "notes_on_the_results": {"notes": ["Charges from +4 to −2 were calculated, in a supercell of 96 atoms whose images lie 10.6 Å apart. There, at one mean-value k-point, away from Γ, VASP relaxed 27 defect structures with PBEsol, and then, with r²SCAN, the best at each charge that the defect held. A relaxation stops, often at its first step in the second functional, once it is predicted to gain under 4 meV more in the first or 8 meV in the second, and that gain is counted. One that runs out of steps may have up to 50 meV left. The size correction (after Kumagai and Oba) uses a static permittivity of 5.8 to 9.1 by axis. Of three sites it is on the one that is lowest at a charge of −2, by 0.32 and 1.44 eV in PBEsol. Its other charges were started only there, and on another site its levels may differ. Of the four sites that O has, only three were calculated.", "Aligned by the mean electrostatic potential, HSE06's valence-band top lies 0.84 eV below r²SCAN's, and its conduction-band bottom 0.23 eV above r²SCAN's, whose gap is 4.48 eV with the supercell's settings. Unless it is said below, a deep level stays put while those edges move, so its depth changes by that edge's shift.", "The formation energies and levels are from single points in our DFT code with r²SCAN, at the same k-point, on the structures that VASP relaxed: the perfect cell's and the defect's at charges of +4, +3, +2, +1, 0, −1 and −2. The elements' energies are our DFT code's too, as the chemical potentials are. The structures, the spins, the orbitals that decide which states count and the relaxation that follows a capture are VASP's. So are r²SCAN's own gap and band edges above.", "At a charge of −2, it has 3 Al at 1.88 Å and 1 Sr at 2.76 Å, where O had 3 Al at 1.80 Å, and lies 0.6 Å off the site. At a charge of −1, with one unpaired electron and 76% of the atoms' spin on one C, it has 3 Al at 1.90 Å, where O had 3 Al at 1.80 Å, and lies 0.3 Å off the site. At a charge of +1, with one unpaired electron and 71% of the atoms' spin on one C, it has 1 O at 1.50 Å and 1 Al at 1.98 Å, where O had 3 Al at 1.80 Å (of which 2 Al are now 2.10 to 2.19 Å away), and lies 0.5 Å off the site, and one O atom has moved 0.9 Å towards the defect's site. At a charge of +2, it has 1 O at 1.31 Å and 1 Al at 1.98 Å, where O had 3 Al at 1.80 Å (of which 2 Al are now 2.02 to 3.34 Å away), and lies 1.1 Å off the site, and one Al atom has moved 1.0 Å off its site. At a charge of +3, with one unpaired electron and 55% of the atoms' spin on one C, it has 1 O at 1.23 Å, where O had 3 Al at 1.80 Å (of which 3 Al are now 2.18 to 3.40 Å away), and lies 1.2 Å off the site, and one Al atom has moved 1.4 Å off its site.", "These energies put the crystal 13 meV per atom above its competing phases of other formulas, which is within the functional's error, so it is taken as level with them, which narrows the chemical potentials' range or fixes them.", "The following capture's numbers are only for information, and aren't settled, since the energy of one of its two charges isn't. At a charge of +1 the defect can capture an electron from the conduction-band bottom, which frees 3.02 eV. The atoms then move, by 6.9 amu^½ Å in mass-weighted distance, and give 2.13 eV to phonons, so the emission peaks at 0.88 eV. Of that relaxation, 0.42 eV is the correction for the cell's size, mostly for the ions' polarisation beyond it. The motion and its forces are only those within the cell. By the forces that set off that motion, the phonons' mean energy is 65 meV, and so the Huang–Rhys factor is 33. That makes the band 0.88 eV wide at half its height in the cold, and 0.95 eV at 300 K. The two states' parabolas cross 0.09 eV up, which is the classical barrier to capture without light. Any error in HSE06's gap passes into these energies. This capture is at the level (+1/0), 2.53 eV above the valence-band top and 3.02 eV below the conduction-band bottom. That isn't among the levels above, since the state at a charge of 0 misses being stable by 0.11 eV where it comes nearest. In that state, it has 3 Al at 1.95 Å, where O had 3 Al at 1.80 Å.", "The closed shell at a charge of 0 came out unstable beside a stable open one, from whose structure it wasn't started. So a lower form or spin of it may have been missed, and its energy and levels aren't settled. That charge may be the lowest in mid-gap, so the energy there isn't settled.", "These numbers aren't settled, and are only for information. The charges that came out stable are +4, +3, +2, +1, −1 and −2. With the Fermi level at the valence-band top, the formation energy came out at 4.55 eV at a charge of 0. Counted from the valence-band top, the runs put the level (+1/−1) at 2.42 eV.", "O₂ is taken as no richer than at 1000 K and 1 bar, and all else is at 0 K. With the Fermi level near enough to the valence-band top its energy may be below zero, and if so it would form until it had pushed the Fermi level back.", "The size correction reaches 3.2 eV, so the energy at a charge of +4 and +3 is less sure. The charge +3 is stable by only 0.02 eV, which is within this method's error, so it may not be stable at all. Its structure at a charge of +4 isn't described here, and may differ by bonds that are broken or made. No charge more positive than +4 was calculated, though it may reach one, so a level may be missing, and the formation energy too high. Only the nearest neighbours are listed, so longer bonds may be left out. HSE06 often makes so wide a gap too narrow, by a few tenths of an eV or, in the widest, by over 2 eV, so levels may lie further from one edge or both than is given, and one just inside the true gap may be missed. The edges' error also passes into the formation energies of charged states, and of those with a shallow or localised carrier.", "At one or more charges, the potentials at the distant atoms, on which the correction for the supercell's size is aligned, disagree among themselves. So that correction is unusually uncertain there, and the values that it's likeliest to spoil aren't given."]}, "run_times": {"this_property": ["Our DFT code, r²SCAN single point, 9 runs: from 7 s (24 atoms, 32 k-points) to 1.9 min (96 atoms, 1 k-point, spin-polarised, charged cell) on 4 vCPUs, summing to 9.8 min.", "Our DFT code, HSE06 single point (24 atoms, 24 k-points): 47 s on 16 vCPUs (AMD EPYC).", "Our DFT code, r²SCAN single point with band energies (24 atoms, 60 k-points, bands at 4 k-points): 12 s on 4 vCPUs (AMD EPYC).", "Our DFT code, r²SCAN DFPT Γ-point phonons, permittivity and Born charges with their ground state (24 atoms, 32 k-points, further k-points of its own for the field's response): 2.1 min on 4 vCPUs (Intel Xeon 6975P-C).", "pydefect, finite-size charge corrections, 31 runs: 2 to 3 s each on 4 vCPUs, summing to 64 s.", "Its runs, timed or not, include those on the perfect crystal, and any on an element, but not those behind its hull of competing phases."]}}